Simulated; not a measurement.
{"formula": "NaMo3O8", "space_group": "C2/m", "property": "band gap", "method": {"name": "HSE06, without phonons or spin–orbit coupling", "program": "dft", "known_error": "In our one test on a magnet of a 4d or 5d metal HSE06's gap was about 2 eV wider than the measured one, and in 44 magnetic insulators of 3d metals it missed by 0.7 eV on average."}, "notes": ["Whether the gap is direct is judged in the zone of the magnetic cell, which is twice as large as the crystal's primitive cell and folds its bands.", "An atomic sphere holds only a third to three quarters of a 4d or 5d ion's spin.", "The remaining notes are on the crystal's structure and ground state.", "The gap in r²SCAN+U may be too narrow, but a U on Mo or W can also open a gap in a crystal that is really a metal.", "r²SCAN+U can choose the wrong magnetic order, or give one to a crystal that really has none."], "caution": "Some of these results are doubtful; see the notes after them.", "values": {"band_gap_eV": 2.31, "gap_type": "direct", "least_direct_gap_eV": 2.31, "sizes_of_the_largest_moments_within_atomic_spheres_μB": {"Mo": 1.63}}, "structure": {"cell": {"a": 9.092, "b": 5.892, "c": 6.847, "beta": 91.84}, "sites": [["Na", "2a", 0, 0, 0], ["Mo", "2c", 0, 0, 0.5], ["Mo", "4i", 0.3539, 0, 0.2595], ["O", "4i", 0.2237, 0, 0.4453], ["O", "4i", 0.2646, 0, 0.0354], ["O", "8j", 0.0328, 0.2491, 0.719]], "relaxed_in": "r²SCAN+U (U = 2.7 eV on Mo)", "starting_structure": "a calculated one from the Alexandria database"}, "ground_state": {"method": "r²SCAN+U", "program": "dft", "energy_above_hull_meV_per_atom": 19, "band_gap_eV": 2.43, "magnetic_order": "antiferromagnetic"}, "notes_on_the_results": {"notes": ["HSE06 can hold up moments and open a false gap in a compound of a 4d or 5d metal that is really a metal, as many ruthenates and molybdates are."]}, "run_times": {"this_property": ["HSE06 single point with band energies (24 atoms, 24 k-points, bands at 4 k-points, spin-polarised): 78 s on 16 vCPUs (Intel Xeon).", "PBEsol+U single point (24 atoms, 12 k-points, spin-polarised): 14 s on 4 vCPUs (Intel Xeon).", "HSE06 single point (24 atoms, 24 k-points, spin-polarised): 50 s on 16 vCPUs (Intel Xeon).", "Together these used 35 vCPU-minutes."]}}